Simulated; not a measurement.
{"film": "amorphous Ga–Zn oxide (Ga:Zn = 1:2)", "defect": "two H in an oxygen vacancy", "series": "Pairs of H in oxygen vacancies in amorphous Ga–Zn oxide (Ga:Zn = 1:2), from site to site", "method": "Plane-wave PAW DFT in our DFT code, at the one k-point (¼, ¼, ¼) and at the film's own fixed lattice. r²SCAN found the structures, with the middle of a smooth cutoff at 330 eV in the searches and then at 540 eV. HSE06, DD-PBE0 and HISS are single points at those structures, at 510 eV. DD-PBE0 has 1/ε∞ = 0.302 of exact exchange, by the film's calculated ε∞, and HISS is a double range-separated hybrid. An even number of electrons was relaxed without spin, and then tested for a lower magnetic state in r²SCAN, but in the hybrids only at saddles with a narrow gap. \"HSE06, relaxed\" is no single point, but has each structure converged again in HSE06. At each charge DFT relaxed starting structures about the site, and for a full shell that stayed there a learned potential proposed more. The lowest form at the site was taken, which needn't be the lowest in the cell. Where hops were searched, it then settled, step by step, into any lower minimum that it reaches with its electrons kept, either over less than 0.2 eV or, if that minimum is no hop away, by a way no higher than its lowest hop. Values are for the settled form unless they say otherwise. At charge 0 only forms with both H on metals were searched, and others may lie lower. At +2, which was searched less widely, the pair is H₂, or one H on metal with a hydroxyl near it. A formation energy has the Fermi level at the conduction edge, counts O from ½O₂ and H from ½H₂ at rest, and has Kumagai and Oba's correction for a charge's images. A level (q/q′) is the Fermi level at which those charges tie. Levels are counted from the same method's conduction edge in the perfect cell, with its atoms at rest, so a negative one is in the gap and a positive one in the band. That edge is at Γ, from a 2×2×2 mesh. Electrons that spread over more than a quarter of the atoms are the band's, and give no value. Atoms' shares and charges, lengths and harmonic wavenumbers are r²SCAN's. A free energy adds the ideal gas and three modes for each atom that comes or goes, and no other change in the film's vibrations or edges. To see whether the glass itself had relaxed, each full shell's form was undone, with any missing O put back in the best of up to 25 holes. A form one hop away wasn't, and may include such a gain. It's the end of one of the lowest few hops, and others may end lower. In, Ga and Zn count as bonded to O within 2.65, 2.35 and 2.5 Å, and to H within 2.45, 2.2 and 2.25. A bond to O is broken or made if it passes that by 0.15 Å on both sides. Coordinates are in Å from the O, the vacant site, the H or the middle of two H.", "film's_making": "The film is modelled by 7 cubic, periodic and stoichiometric cells of 156 atoms, with no surface and no hydrogen of their own. A learned potential cooled each from a melt, at 30 K/ps from 1,900 to 700 K, at no pressure. Most compositions were cooled more slowly, but those like this one then tend to crystallise. 1 more of this film's cells was dropped for beginning to crystallise. r²SCAN relaxed the cells to zero pressure, though a cube keeps a shear stress of about 1 GPa, and aged them: it put a vacancy (neutral, and +2) or a proton at each O, or a hydride beside each metal atom, relaxed, undid that and relaxed again, and kept any form that was over 0.04 eV lower with no O–O or metal–metal bond. A wider search can still find lower ones. A sputtered or ALD film isn't made so, and its structure may differ.", "known_errors": "At 34 sites r²SCAN's search was repeated with twice the effort and another seed. Of their 60 forms, 49 kept their energy within 0.05 eV. Seven came out lower, by up to 0.4 eV (about 30% of r²SCAN's gap), and four higher, by up to 0.75. Forms in five compositions were relaxed again in cells eight times as large, in r²SCAN at the lower cutoff and with no new search. Some bare vacancies then gave their electrons to the band, and fell by 0.4 to 1.5 eV (30% of r²SCAN's gap or more), so the small cell can hold forms that a film wouldn't. They were all three neutral ones whose filled level lay within 0.3 eV of the conduction edge, three of 13 from there to 0.7, and seven of nine at +1 within 0.6, but none of 13 deeper forms. With electrons kept at the defect, 39 levels moved by 0.05 eV (root mean square; 4% of that gap), and 81 formation energies by 0.06, but 20 others, in which more than five atoms move over 0.5 Å, by 0.18 (15%). At the same structures, 16 r²SCAN levels differed in VASP by 0.04 eV, and 40 formation energies by 0.07 (root mean squares; 3 and 5% of the gap). From each method's conduction edge, 29 levels lay on average 0.57 eV higher in r²SCAN than in the RPA with G₀W₀'s edge, and 0.40 higher in HSE06 (19 and 14% of G₀W₀'s gap). DD-PBE0's and HISS's differed from the RPA's by 2 and 5% of it (root mean squares), though their gaps are 17% wider.", "lab_check": "We found no measured thermodynamic level or formation energy of this defect in an amorphous film, so those and their trends with composition are unchecked. HSE06's gap of amorphous InGaZnO₄ is 21% under measured ones, and DD-PBE0's and HISS's are 8 to 9% over.", "cell": {"atoms": "Ga24 Zn48 O84", "side_Å": 12.56, "film's_density_g/cm³": 5.14}, "site": "cell 4, site 104 (Zn4), an O that was chosen at random, apart from its cell's others", "that_O_in_the_perfect_film": {"its_metals_(and_how_many_O_each_has)": "Zn at 1.90 Å (4 O), Zn at 1.92 Å (4 O), Zn at 1.95 Å (3 O), Zn at 2.04 Å (4 O)", "Bader_charge_e": -1.29, "electron's_potential_energy_over_the_mean_at_O_eV": -0.07}, "cell's_gap_eV": {"r²SCAN": 1.69, "HSE06": 2.92, "DD-PBE0": 4.14, "HISS": 3.82, "HSE06, relaxed": 2.95}, "calculated_static_permittivity_in_the_correction": 10.6, "charges": [{"charge": "+2", "starting_structures": "31, of which 1 went to another place or bonding", "hydrogen_is": "one H on metal and a hydroxyl", "hydrogen": [{"nearest_O_Å": 2.7, "its_metals": "Zn at 1.68 Å (3 O), Zn at 1.69 Å (3 O)", "other_H_Å": 4.447, "Bader_charge_e": -0.44}, {"nearest_O_Å": 0.982, "next_O_Å": 1.8, "between_those_O_Å": 2.74, "nearest_O's_metals": "Ga at 1.92 Å (4 O), Zn at 2.03 Å (4 O), Zn at 2.25 Å (5 O)", "other_H_Å": 4.447, "Bader_charge_e": 0.61}], "from_the_chosen_site_Å": 2.24, "film's_change": {"furthest_move": "Zn by 0.91 Å", "move_over_0.5_Å": "2 Zn and 1 O", "bonds_broken": "3 Zn–O", "bonds_made": "3 Zn–O"}, "H's_wavenumbers_cm⁻¹": [3350, 1500, 1088, 1031, 760, 537], "formation_energy_eV": {"r²SCAN": 3.0, "HSE06": 3.39, "DD-PBE0": 4.43, "HISS": 4.27, "HSE06, relaxed": 3.41}, "of_which_the_images'_correction_in_r²SCAN_eV": 0.42, "to_add_for_a_free_energy_eV": {"for its O, against 0.2 bar of O₂": {"100 °C": -0.4}, "for its H, against 0.05 bar of H₂": {"100 °C": 0.74}, "note": "Those two gases can't be in equilibrium together. In H₂, water sets a far lower potential for O, which wasn't calculated."}}, {"charge": "+1", "starting_structures": "2, of which 1 trapped their charge elsewhere in the film and 1 gave electrons to the conduction band", "no_form": "r²SCAN found none here, and the hybrids weren't tried."}, {"charge": "0", "starting_structures": "39, of which 3 went to another place or bonding", "hydrogen_is": "two H on metals", "hydrogen": [{"nearest_O_Å": 2.846, "its_metals": "Zn at 1.60 Å (3 O), Zn at 1.78 Å (2 O)", "other_H_Å": 2.497, "Bader_charge_e": -0.43}, {"nearest_O_Å": 2.746, "its_metals": "Zn at 1.70 Å (3 O), Zn at 1.73 Å (2 O)", "other_H_Å": 2.497, "Bader_charge_e": -0.42}], "from_the_chosen_site_Å": 1.04, "film's_change": {"furthest_move": "Zn by 1.57 Å", "move_over_0.5_Å": "2 Zn", "bonds_broken": "3 Zn–O", "bonds_made": "1 Zn–O"}, "atoms_within_3.5_Å_xyz": "Zn -0.95 0.20 0.76; H 0.82 0.20 0.92; H -0.82 -0.20 -0.92; Zn 0.68 -0.32 -1.72; Zn 0.49 2.45 -0.19; O 1.21 1.56 -1.67; O -1.21 2.20 0.85; Zn 1.48 0.41 2.36; O -1.83 -1.13 1.88; O 1.87 -1.86 -1.24; O -1.15 -2.86 -0.32; Ga 0.60 -3.12 -0.76", "H's_wavenumbers_cm⁻¹": [1677, 1363, 994, 932, 631, 449], "formation_energy_eV": {"r²SCAN": 3.65, "HSE06": 3.56, "DD-PBE0": 3.64, "HISS": 3.93, "HSE06, relaxed": 3.56}, "a_lower_form_one_hop_away": {"hop": "from two H on metals to H₂", "barrier_in_r²SCAN_eV": 1.35, "formation_energy_eV": {"r²SCAN": 3.36, "HSE06": 3.29, "DD-PBE0": 3.4, "HISS": 3.7, "HSE06, relaxed": 3.27}}, "to_add_for_a_free_energy_eV": {"for its O, against 0.2 bar of O₂": {"100 °C": -0.4}, "for its H, against 0.05 bar of H₂": {"100 °C": 0.6}, "note": "Those two gases can't be in equilibrium together. In H₂, water sets a far lower potential for O, which wasn't calculated."}}], "level_(+2/0)_from_the_conduction_edge_eV": {"r²SCAN": 0.33, "HSE06": 0.08, "DD-PBE0": -0.4, "HISS": -0.17, "HSE06, relaxed": 0.07}, "that_level_with_the_lower_forms_one_hop_away_eV": {"r²SCAN": 0.18, "HSE06": -0.05, "DD-PBE0": -0.52, "HISS": -0.28, "HSE06, relaxed": -0.07}, "stable_charge_at_the_conduction_edge,_before_any_hop": {"r²SCAN": "+2", "HSE06": "+2", "DD-PBE0": "0", "HISS": "0", "HSE06, relaxed": "+2"}, "those_methods_agree_on_it": false, "formation_energy_of_this_site's_vacancy_with_no_H,_before_any_settling_elsewhere,_by_charge_eV": {"+2": {"r²SCAN": 3.57, "HSE06": 4.01, "DD-PBE0": 5.06, "HISS": 4.91, "HSE06, relaxed": 4.02}, "0": {"r²SCAN": 3.34, "HSE06": 3.21, "DD-PBE0": 3.32, "HISS": 3.6, "HSE06, relaxed": 3.2}}, "energy_of_filling_it_from_H₂,_for_each_H,_with_electrons_at_the_conduction_edge_eV": {"from charge 0 to 0": {"r²SCAN": 0.15, "HSE06": 0.17, "DD-PBE0": 0.16, "HISS": 0.16, "HSE06, relaxed": 0.18}, "from charge +2 to 0": {"r²SCAN": 0.04, "HSE06": -0.22, "DD-PBE0": -0.71, "HISS": -0.49, "HSE06, relaxed": -0.23}}, "notes": ["In HSE06 and relaxed HSE06, the other charge is the stable one after that hop."], "note_on_the_runs": "A run of rough relaxations has up to four, with the time of all and the steps of the longest.", "run_times": ["rough r²SCAN relaxations of a search, in our DFT code, 24 runs (156 to 157 atoms): 64 to 807 s each on 4 vCPUs (AMD EPYC, Intel Xeon).", "relaxations with a learned potential, and not DFT, 2 runs (157 atoms): 4 s each on one shared H100.", "r²SCAN relaxation and single point, in our DFT code, 4 runs (156 to 157 atoms): 152 to 750 s each on 8 vCPUs (AMD EPYC, Intel Xeon).", "single points in HSE06, DD-PBE0, HISS, with the search for lower states, in our DFT code, 3 runs (156 to 157 atoms): 38 to 40 s each on one H100.", "HSE06 relaxation and single point, in our DFT code, 3 runs (156 to 157 atoms): 20 to 24 s each on one H100.", "r²SCAN force constants by finite differences, in our DFT code, 3 runs (156 to 157 atoms): 162 to 422 s each on 8 vCPUs (AMD EPYC).", "the molecule O₂ in each method, in our DFT code (2 atoms): 43 s on one H200.", "the molecule H₂ in each method, in our DFT code (2 atoms): 42 s on one H200.", "single points in r²SCAN, HSE06, DD-PBE0, HISS, with the search for lower states, in our DFT code (156 atoms): 116 s on one H100.", "single points in HSE06, with the search for lower states, in our DFT code (156 atoms): 33 s on one H100."]}